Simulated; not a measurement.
{"formula": "Sn5Te6", "space_group": "R-3m", "property": "electron–phonon coupling and superconductivity", "method": {"name": "Harmonic phonons and their coupling to the electrons by linear response in PBEsol, with spin–orbit coupling, and then the isotropic Eliashberg equations, with an assumed μ* of 0.13, the conventional value (arXiv:cond-mat/9604124), which we take at the phonons' root mean square energy", "program": "dft", "known_error": "In our tests on 11 heavy superconductors it gave 0.4 to 3.4 times the measured transition temperatures, and typically 0.8 times."}, "notes": ["The mesh of phonons stands for a supercell 17 Å wide. The electrons' smearing of 0.4 eV, with which the phonons were calculated, can hide a weak charge-density wave. For the sums over the Fermi surface, the phonons and their coupling were interpolated onto a much denser mesh.", "Our own script gets the gap at 0 K, which is Δ and not 2Δ, from the isotropic transition by Mitrović's fit, the coherence length from that gap, and the penetration depth from λ and the plasma energy, as means over directions for a crystal without defects.", "It's in PBEsol since we don't run r²SCAN's linear response with spin–orbit coupling."], "caution": "Some of these results are doubtful; see the notes after them.", "values": {"electron_phonon_coupling_lambda": 0.49, "lambda_by_the_element_that_moves": {"Sn": 0.23, "Te": 0.26}, "three_lowest_branches_share_of_lambda_percent": 20, "most_strongly_coupled_share_of_the_zone_that_gives_half_of_lambda_percent": 40, "superconducting_temperature_K": 0.47, "superconducting_temperature_at_other_mu_star_K": {"0.10": 0.84, "0.16": 0.23}, "superconducting_temperature_anisotropic_K": 0.48, "superconducting_temperature_by_mcmillans_formula_K": 0.57, "superconducting_temperature_by_allen_and_dynes_formula_K": 0.58, "superconducting_gap_meV": 0.071, "london_penetration_depth_nm": 82, "coherence_length_nm": 970, "sommerfeld_coefficient_with_phonon_enhancement_mJ_per_K2_per_mol_of_formula_units": 16, "states_of_both_spins_at_fermi_level_per_eV_per_atom": 0.42, "plasma_energy_eV": 2.9, "root_mean_square_fermi_speed_1e6_m_per_s": 0.49, "coupling_weighted_logarithmic_mean_phonon_energy_meV": 7.4, "coupling_weighted_root_mean_square_phonon_energy_meV": 9.5, "lambda_times_mean_square_phonon_energy_meV2": 45, "phonon_energy_below_which_half_of_lambda_lies_meV": 8.0, "highest_phonon_energy_meV": 19}, "structure": {"cell": {"a": 4.34, "c": 64.353}, "sites": [["Sn", "3a", 0, 0, 0], ["Sn", "6c", 0, 0, 0.2744], ["Sn", "6c", 0, 0, 0.4524], ["Te", "6c", 0, 0, 0.0855], ["Te", "6c", 0, 0, 0.1897], ["Te", "6c", 0, 0, 0.3617]], "relaxed_in": "r²SCAN+rVV10", "starting_structure": "a calculated one, made by putting other elements into a structure from the Materials Project or the Crystallography Open Database and relaxing it with the learned potential PET-OMat"}, "ground_state": {"method": "r²SCAN+rVV10", "program": "dft", "energy_above_hull_meV_per_atom": 0, "magnetic_order": "none"}, "notes_on_the_results": {"notes": ["The values aren't for the structure given, but for the one to which it relaxes again in PBEsol without dispersion forces or spin–orbit coupling, where its volume is 2.8% smaller and its atoms move by up to 0.14 Å.", "The anisotropic transition temperature is from equations that let the gap vary over the Fermi surface, and follow the density of states away from the Fermi level. At a quarter of that temperature, the middle 90% of the states at the Fermi level have gaps of 0.057 to 0.087 meV, a spread of 41% of their mean. With a transition under 1 K, that spread is unsure, and isn't among the values.", "With an eighth of the points on the mesh for the Fermi surface, λ comes out 1% higher, and the transition within 0.1 K. The full mesh's density of states is within 3% of the converged one. The phonons' own mesh wasn't refined. At q = (0, 0, 1.5) and q = (0.5, 0, 0.5) in the reciprocal axes of the cell that is given, where a distortion would double the primitive cell, the phonons are merely interpolated, so an instability there could be missed."]}, "run_times": {"this_property": ["PBEsol single point (11 atoms, 49 k-points): 4 s on 4 vCPUs (AMD EPYC 9R45).", "PBEsol relaxation (11 atoms, 169 k-points, 6 steps): 14 s on 16 vCPUs (AMD EPYC).", "PBEsol relaxation (11 atoms, 361 k-points, 4 steps): 25 s on 4 vCPUs (Intel Xeon 6975P-C).", "PBEsol+SOC DFPT electron–phonon coupling with its ground state, Boltzmann resistivity and Eliashberg equations (11 atoms, 128 k-points, 16-point q-mesh, 3,456-point fine k- and q-mesh): 1.9 h on 60 vCPUs (Intel Xeon).", "Together these used 112 vCPU-hours."]}}